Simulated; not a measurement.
{"formula": "SrZnO2", "space_group": "I-42d", "property": "effective masses", "method": {"name": "r²SCAN without spin–orbit coupling or phonons, as the bare bands' conductivity masses, averaged over each edge's carriers at 300 K", "program": "The DFT code and BoltzTraP2 26.3.1", "known_error": "In our tests against HSE06 with spin–orbit coupling, r²SCAN's mean masses were 8% off for the electrons of 12 semiconductors and 13% off for the holes of nine, which were mostly too light."}, "notes": ["A carrier's mass is the harmonic mean over directions.", "The distance to the next band is the least at one k-point, among the states within 0.1 eV of the edge.", "The remaining notes are on the crystal's structure and ground state.", "The gap in r²SCAN is typically 20 to 30% too narrow, by our tests."], "values": {"electron_mass_mₑ": 0.36, "electron_masses_by_direction_mₑ": {"in the ab plane": 0.38, "along c": 0.33}, "electron_density_of_states_mass_mₑ": 0.36, "effective_density_of_conduction_states_at_300_K_per_cm3": 5.4e+18, "conduction_bottom_at": "Γ", "distance_to_the_next_conduction_band_eV": 2.35, "hole_mass_mₑ": 1.7, "hole_masses_by_direction_mₑ": {"in the ab plane": 2.8, "along c": 0.97}, "hole_density_of_states_mass_mₑ": 1.9, "effective_density_of_valence_states_at_300_K_per_cm3": 6.4e+19, "valence_top_at": "Γ", "distance_to_the_next_valence_band_eV": 0.73}, "structure": {"cell": {"a": 5.712, "c": 6.971}, "sites": [["Sr", "4a", 0, 0, 0], ["Zn", "4b", 0, 0, 0.5], ["O", "8d", 0.3141, 0.25, 0.125]], "relaxed_in": "r²SCAN", "starting_structure": "a calculated one from the Alexandria database"}, "ground_state": {"method": "r²SCAN", "program": "dft", "energy_above_hull_meV_per_atom": 97, "magnetic_order": "none"}, "notes_on_the_results": {"notes": ["The remaining notes are on the crystal's structure and ground state.", "The crystal lies 97 meV per atom above another structure of this formula, a measured one (COD 1540012) in space group Pnma."]}, "run_times": {"this_property": ["r²SCAN single point with band energies, 4 runs (8 atoms, 72 k-points): from 8 s (bands at 32 k-points) to 12 s (bands at 56 k-points) on 4 vCPUs (AMD EPYC), summing to 39 s.", "r²SCAN single point with band energies, 2 runs (8 atoms, 72 k-points, bands at 320 k-points): 9 to 17 s each on 16 vCPUs (AMD EPYC).", "BoltzTraP2, band interpolation and Boltzmann transport (8 atoms, 2 bands, 186 irreducible k-points): 9 s on 4 vCPUs (AMD EPYC).", "Together these used 10 vCPU-minutes."]}}